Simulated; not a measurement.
{"formula": "Li2Ti2RhIrGa2", "space_group": "P-4m2", "property": "optical response and colour of a metal", "method": {"name": "r²SCAN", "program": "dft", "known_error": "In our tests on 21 metals, its reflectance near 633 nm missed the measured one by 4 percentage points in the median, but by 19 to 28 in copper, TiN and AuAl₂, and in an earlier test by 38 in VN."}, "notes": ["The spectrum is that of independent particles, without local fields or spin–orbit coupling. The free electrons' damping isn't calculated, but taken as 0.1 eV. The transitions between bands are smeared by 0.1 eV, and their lifetimes, which would smooth peaks and dips, are left out.", "A reflectance is a flat surface's at normal incidence, and the colour is that of its mirror reflection in daylight. They and ε are means over polarisations. The film is free-standing and has that mean ε, and the sunlight is AM1.5G. The sphere is far smaller than the wavelength, and a value for a range is a mean over photon energy.", "These are the figures of the magnetic order that is given, and can change much with that order. The plasma energy and colour can be far off if the moments are false.", "The lowest plasmon is taken as the first energy at which ε₁ rises through zero with an ε₂ under 2, or under 5 if that zero is sharp. The strongest peak of energy loss can lie far higher. Over 8 eV ε₁ often grazes zero, so the plasmon can be many eV wide, and another zero could have counted. Its energy hasn't been tested against measurement.", "The remaining notes are on the crystal's structure and ground state.", "r²SCAN can give a metal moments that are too large, or that the real one lacks, and can choose the wrong order."], "values": {"unscreened_plasma_energy_of_free_electrons_eV": 3.29, "polarisation_of_plasmon_and_onset": "none, as they are those of the mean ε", "lowest_plasmon_eV": 15.68, "interband_onset_eV": null, "reflectance_percent": {"450 nm": 54, "550 nm": 56, "633 nm": 55, "650 nm": 55}, "permittivity_at_633_nm": {"ε1": 20, "ε2": 30}, "interband_ε2": {"0.5 eV": 16, "0.75 eV": 9.4, "1 eV": 5.9, "1.25 eV": 3.3, "1.5 eV": 8.1, "2 eV": 30, "3 eV": 11, "5 eV": 9.1}, "colour_CIELAB": {"L*": 79, "a*": -1, "b*": 2, "C*": 3}, "sunlight_absorbed_by_an_opaque_piece_percent": 52, "daylight_through_a_10_nm_film_percent": 15, "width_of_hyperbolic_range_eV": 0.0, "absorption_of_a_small_sphere_in_water_um2_per_um3": {"400 to 700 nm": 12, "700 to 1350 nm": 3.1}, "mean_interband_ε2_from_800_to_2500_nm": 7.4}, "structure": {"cell": {"a": 4.287, "c": 6.07}, "sites": [["Li", "1a", 0, 0, 0], ["Li", "1c", 0.5, 0.5, 0.5], ["Ti", "2g", 0, 0.5, 0.2509], ["Rh", "1b", 0.5, 0.5, 0], ["Ir", "1d", 0, 0, 0.5], ["Ga", "2g", 0, 0.5, 0.7507]], "relaxed_in": "r²SCAN", "starting_structure": "a calculated one from the Open Quantum Materials Database"}, "ground_state": {"method": "r²SCAN", "program": "dft", "energy_above_hull_meV_per_atom": 0, "magnetic_order": "ferromagnetic"}, "notes_on_the_results": {"notes": ["The mean ε₁ first rises through zero at 0.88 eV, but with an ε₂ of 9.8 that is too damped to count as a plasmon. The lowest zero that is sharp, or has little loss, is the plasmon at 15.68 eV.", "Up to 8 eV, the mean ε₂ of the transitions between bands has local peaks of 30 at 2.1 eV, 21 at 4.5 eV and 9.2 at 6.1 eV. It is already over 1 at 0.3 eV, the lowest energy that is looked at, so no onset is given. A clear window, in which it stays under 1 just above the plasmon, is looked for only where the plasmon lies under 5 eV.", "Between 0.5 and 5 eV, a small sphere of it in water absorbs with its most prominent peak at 3.04 eV, where its cross-section for each volume is 29 μm² per μm³ and ε is −0.21 + 9.9i. By 5 eV that cross-section has risen further, to 52. The sphere's plasmon needs ε₁ near −3.5 and a small ε₂."]}, "run_times": {"this_property": ["r²SCAN single point with independent-particle optics (8 atoms, 768 k-points, 384-point k-mesh for the optics, 102 bands, k·p interpolation between the k-points, spin-polarised): 3.4 min on 4 vCPUs (Intel Xeon)."]}}